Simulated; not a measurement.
{"material": "amorphous SiO₂/largely crystalline HfO₂ with an oxide layer of 75% Ba and 25% Yb", "family": "dipole layers between amorphous silica and largely crystalline hafnia", "design": {"dopant": "Yb", "codopant": "Ba", "share": 75}, "added_cations_1e14_per_cm2": {"Ba": 5.44, "Yb": 1.81}, "method": "Learned potentials made this structure. NEP89 quenched the two films, and PET-MAD relaxed them, and then, with every mass set to 25 u, melted the middle of the stack at 5000 K, held it at 3200 K for 4.5 ps, cooled it to 1400 K in 9 ps and then to 100 K, and relaxed it. r²SCAN in VASP at 420 eV (PAW, Γ point, dipole correction) then relaxed it for up to 12 steps, towards 0.12 eV/Å. Atoms tagged 0 stayed where the potentials put them, and those tagged 2 moved as one body. A threshold shift is the vacuum step of a blank, which is the same stack with a layer of HfO₂, less this stack's. The learned potential is poor for open 4f shells, so it melted Lu in place of Yb, and only the DFT relaxation tells the two apart. There Yb is trivalent, with its 4f electrons held in the core, so their levels are left out of the gap. Our DFT code has no PAW file of Eu, Gd or Yb with 4f in the core, so VASP calculated these cells. The undoped ones are our DFT code's.", "check_against_measurements": "This method missed its check: for six elements, differences between mean shifts were 0.32 V off, where 0.25 was allowed and predicting no change gives 0.44. That supports a large change's direction, and not its size. The other quantities are unchecked. No measured shift was compared for Ba. No measured shift was compared for Yb.", "limits": "There is no silicon channel, gate metal or fixed charge, and the layer was put at the interface by hand. The potentials have no explicit long-range electrostatics. PET-MAD's energies favour large dipoles more than r²SCAN's do, so it probably exaggerates differences between layers. The slab's free faces can set its gap. The melt's height is fixed by an assumed volume for each oxide, which the added thickness mostly repeats.", "note": "This is one small glass. Its step scatters from glass to glass by 0.6 to 1.2 V, depending on the layer, so only the mean of many is a prediction. A state's shares are of its weight inside VASP's PAW spheres, and another division would give other shares.", "zero_of_the_shifts": "The blank only adds HfO₂ to HfO₂, which should shift nothing, yet its vacuum step lies 0.26 ± 0.05 V from that of the stack with no layer, for an unknown cause. So the zero of these shifts is unsure by about that much, and those from the blank were mostly more negative than the measured ones.", "threshold_shift_of_all_cells_V": {"mean": -1.179, "standard_error": 0.086, "cells": 127, "mean_from_the_stack_with_no_layer": -0.911}, "r2SCAN": {"vacuum_step_hafnia_less_silica_eV": 0.755, "slab_gap_eV": 3.398, "highest_filled_state_shares": {"O": 0.94, "Si": 0.0, "Hf": 0.06, "Ba": 0.0, "Yb": 0.0}, "lowest_empty_state_shares": {"O": 0.58, "Si": 0.35, "Hf": 0.01, "Ba": 0.05, "Yb": 0.02}, "threshold_shift_V": -2.445, "largest_force_left_eV_per_angstrom": 0.345, "dopants": {"Ba": {"effective_coordination_number": 5.13, "oxygen_bond_angstrom": 2.694, "share_of_its_oxygens_on_Si": 0.65, "share_of_its_oxygens_on_Hf": 0.38}, "Yb": {"effective_coordination_number": 5.39, "oxygen_bond_angstrom": 2.219, "share_of_its_oxygens_on_Si": 0.36, "share_of_its_oxygens_on_Hf": 0.73}}, "Si_O_Si_bridges": 42, "oxygens_on_one_Si": 12, "O_O_bonds": 0}, "structure_from_the_learned_potentials": {"cell_angstrom": [10.5, 10.5, 30.0], "elements": "O O O O O O O O O Si O O Si Si O Si Si Si O O O O O O O Si O O O O O Si O O O O O O O O O O Si Si Si O Si O O O Si O O O Si Si O O Si Si Si O Si O Si Si O O Si O Si Si O Hf O O O O O O O Hf Hf O O O Hf Hf O Hf O O O Hf Hf O Hf O O O Hf O O O O O O Hf O O O O Hf O O Hf O Hf Hf O O O O Hf O Hf O O O O O Hf O Hf Hf O Hf Hf O Hf O Hf O O Ba O O O O Ba Ba O O O Yb Ba O O Ba Yb Ba", "tags": "10010001001010111010110111011000110111100011001000000010111011111011000022212112122111212112221111111212121121222111112212211211122222122122212211111111111111111", "positions_angstrom": [[4.379, 2.951, 9.084], [7.977, 2.748, 7.116], [0.426, 9.484, 7.698], [8.574, 2.137, 17.267], [2.584, 2.646, 5.988], [4.185, 0.449, 6.449], [9.515, 9.741, 5.511], [1.645, 5.8, 10.159], [2.039, 4.202, 8.014], [7.746, 1.691, 8.311], [8.124, 0.408, 14.405], [6.371, 1.012, 7.854], [3.17, 1.815, 9.429], [0.568, 9.525, 6.072], [1.305, 8.34, 18.577], [5.082, 4.375, 9.556], [1.436, 6.506, 11.655], [9.56, 9.828, 8.486], [6.586, 10.258, 10.441], [1.297, 8.131, 5.574], [8.603, 6.317, 10.263], [4.091, 0.55, 10.038], [8.597, 4.931, 5.874], [3.906, 7.113, 15.219], [7.573, 2.141, 9.869], [1.882, 1.085, 15.943], [0.085, 3.268, 6.486], [8.111, 8.019, 12.17], [5.002, 9.231, 16.028], [8.351, 9.051, 7.73], [9.152, 0.88, 8.316], [5.559, 10.349, 7.107], [0.233, 1.077, 16.139], [1.411, 5.325, 12.71], [2.138, 6.81, 7.75], [2.273, 2.291, 10.653], [9.445, 9.048, 9.959], [6.669, 1.609, 12.396], [7.015, 5.627, 12.89], [9.245, 4.48, 8.458], [2.243, 1.184, 8.14], [7.773, 6.522, 7.825], [7.671, 7.036, 13.482], [4.045, 7.932, 12.12], [9.147, 3.828, 6.95], [1.614, 5.299, 5.691], [5.471, 5.098, 12.609], [8.038, 7.598, 5.488], [1.598, 0.23, 5.738], [6.657, 4.666, 9.085], [1.607, 3.85, 6.496], [4.051, 5.562, 9.008], [10.165, 6.702, 6.854], [6.602, 9.758, 5.967], [7.382, 1.019, 11.041], [1.216, 6.734, 6.415], [8.824, 2.9, 13.44], [4.622, 6.468, 12.408], [5.116, 9.794, 9.875], [2.69, 1.112, 6.571], [4.969, 8.245, 14.771], [2.451, 7.752, 11.939], [9.134, 7.732, 10.918], [4.637, 8.548, 10.752], [8.164, 1.474, 13.261], [8.066, 5.465, 9.006], [5.221, 4.302, 11.18], [8.827, 0.788, 11.798], [8.619, 6.443, 6.452], [5.19, 9.317, 8.339], [2.451, 5.576, 8.762], [8.099, 9.102, 6.118], [5.606, 4.014, 22.694], [4.136, 7.515, 24.082], [2.84, 2.268, 24.456], [6.582, 4.05, 18.855], [5.282, 9.264, 24.507], [9.215, 4.063, 18.747], [2.277, 2.332, 16.948], [8.135, 4.016, 22.504], [9.375, 5.812, 20.64], [6.722, 5.764, 22.985], [1.472, 2.267, 22.982], [9.4, 9.994, 19.12], [2.154, 6.21, 17.199], [9.884, 8.71, 16.277], [1.473, 9.266, 22.979], [2.739, 5.621, 19.034], [0.034, 2.264, 24.508], [2.657, 2.17, 19.188], [0.751, 9.28, 20.966], [2.841, 9.269, 24.454], [2.839, 5.77, 24.455], [4.136, 0.514, 24.084], [10.371, 4.056, 20.43], [1.203, 3.885, 18.866], [5.195, 4.01, 20.408], [4.989, 4.116, 13.77], [2.313, 1.368, 14.43], [1.286, 2.254, 20.887], [5.217, 0.637, 20.314], [2.886, 7.516, 22.497], [9.516, 7.102, 18.534], [5.281, 5.764, 24.507], [0.863, 1.066, 18.757], [8.09, 5.767, 24.461], [6.496, 0.841, 18.787], [7.729, 2.41, 19.083], [0.356, 4.017, 22.695], [3.92, 7.388, 18.882], [0.357, 7.517, 22.694], [0.034, 9.266, 24.507], [9.387, 7.516, 24.087], [7.915, 5.806, 16.976], [3.806, 3.937, 18.768], [7.915, 5.836, 19.042], [6.531, 2.311, 20.881], [0.316, 9.782, 17.664], [4.135, 4.014, 24.085], [8.136, 0.516, 22.502], [9.239, 2.255, 20.463], [8.092, 2.268, 24.462], [8.137, 7.515, 22.503], [10.482, 2.902, 17.326], [4.065, 2.338, 20.692], [6.723, 2.266, 22.987], [6.686, 7.433, 18.923], [5.806, 9.273, 20.877], [1.366, 5.907, 20.583], [2.886, 0.516, 22.498], [5.608, 0.516, 22.695], [9.388, 0.515, 24.086], [0.357, 0.516, 22.691], [1.471, 5.768, 22.981], [5.329, 7.363, 20.346], [5.282, 2.265, 24.512], [6.724, 9.266, 22.984], [10.413, 0.592, 20.506], [5.61, 7.515, 22.694], [9.386, 4.015, 24.088], [8.091, 9.268, 24.46], [0.124, 7.501, 20.152], [2.883, 4.016, 22.5], [0.033, 5.766, 24.509], [7.453, 3.901, 15.499], [0.04, 7.362, 11.612], [3.676, 0.44, 19.074], [8.975, 6.79, 14.361], [2.141, 10.042, 16.492], [7.284, 9.432, 17.246], [4.043, 1.716, 12.744], [6.592, 5.722, 20.846], [10.437, 4.362, 16.067], [6.499, 7.762, 14.357], [9.791, 6.472, 16.452], [2.643, 4.777, 15.157], [4.108, 5.678, 20.647], [4.406, 8.947, 13.338], [0.096, 3.402, 11.551], [3.195, 8.195, 17.098], [10.212, 9.516, 13.972]]}, "structure_after_r2SCAN": {"cell_angstrom": [10.5, 10.5, 30.0], "elements": "O O O O O O O O O Si O O Si Si O Si Si Si O O O O O O O Si O O O O O Si O O O O O O O O O O Si Si Si O Si O O O Si O O O Si Si O O Si Si Si O Si O Si Si O O Si O Si Si O Hf O O O O O O O Hf Hf O O O Hf Hf O Hf O O O Hf Hf O Hf O O O Hf O O O O O O Hf O O O O Hf O O Hf O Hf Hf O O O O Hf O Hf O O O O O Hf O Hf Hf O Hf Hf O Hf O Hf O O Ba O O O O Ba Ba O O O Yb Ba O O Ba Yb Ba", "tags": "10010001001010111010110111011000110111100011001000000010111011111011000022212112122111212112221111111212121121222111112212211211122222122122212211111111111111111", "positions_angstrom": [[4.382, 2.959, 9.077], [7.977, 2.748, 7.116], [0.426, 9.484, 7.698], [8.452, 2.525, 17.059], [2.584, 2.646, 5.988], [4.185, 0.449, 6.449], [9.515, 9.741, 5.511], [1.638, 5.831, 10.137], [2.039, 4.202, 8.014], [7.746, 1.691, 8.311], [7.971, 0.315, 14.399], [6.371, 1.012, 7.854], [3.169, 1.826, 9.439], [0.568, 9.525, 6.072], [1.233, 8.841, 18.327], [5.086, 4.383, 9.551], [1.41, 6.553, 11.608], [9.56, 9.828, 8.486], [6.604, 10.277, 10.414], [1.297, 8.131, 5.574], [8.567, 6.358, 10.234], [4.103, 0.561, 10.017], [8.597, 4.931, 5.874], [3.856, 7.37, 15.152], [7.561, 2.144, 9.862], [1.666, 1.495, 15.616], [0.085, 3.268, 6.486], [8.035, 8.132, 12.055], [4.896, 9.58, 15.819], [8.351, 9.051, 7.73], [9.152, 0.88, 8.316], [5.559, 10.349, 7.107], [0.049, 1.465, 15.929], [1.488, 5.446, 12.737], [2.138, 6.81, 7.75], [2.3, 2.307, 10.675], [9.472, 9.072, 9.947], [6.596, 1.614, 12.373], [6.939, 5.783, 12.844], [9.245, 4.48, 8.458], [2.243, 1.184, 8.14], [7.773, 6.522, 7.825], [7.588, 7.215, 13.399], [3.97, 8.003, 12.043], [9.147, 3.828, 6.95], [1.614, 5.299, 5.691], [5.411, 5.205, 12.583], [8.038, 7.598, 5.488], [1.598, 0.23, 5.738], [6.657, 4.666, 9.085], [1.607, 3.85, 6.496], [4.051, 5.562, 9.008], [10.165, 6.702, 6.854], [6.602, 9.758, 5.967], [7.378, 1.042, 11.05], [1.216, 6.734, 6.415], [8.616, 2.903, 13.594], [4.504, 6.535, 12.392], [5.131, 9.812, 9.87], [2.69, 1.112, 6.571], [4.896, 8.496, 14.655], [2.382, 7.858, 11.801], [9.105, 7.757, 10.883], [4.659, 8.53, 10.689], [8.013, 1.468, 13.345], [8.066, 5.465, 9.006], [5.212, 4.367, 11.174], [8.787, 0.839, 11.876], [8.619, 6.443, 6.452], [5.19, 9.317, 8.339], [2.451, 5.576, 8.762], [8.099, 9.102, 6.118], [5.585, 4.458, 22.376], [4.116, 7.958, 23.763], [2.82, 2.711, 24.138], [6.507, 4.455, 18.579], [5.262, 9.708, 24.189], [9.125, 4.47, 18.523], [2.192, 2.696, 16.612], [8.115, 4.459, 22.186], [9.312, 6.231, 20.4], [6.702, 6.208, 22.667], [1.451, 2.711, 22.663], [9.326, 10.424, 18.874], [1.893, 6.667, 16.999], [9.872, 9.02, 16.066], [1.452, 9.71, 22.661], [2.646, 6.035, 18.791], [0.013, 2.708, 24.19], [2.584, 2.599, 18.886], [0.712, 9.727, 20.677], [2.821, 9.713, 24.136], [2.819, 6.214, 24.137], [4.115, 0.958, 23.766], [10.294, 4.484, 20.183], [1.115, 4.292, 18.596], [5.117, 4.443, 20.116], [4.949, 4.22, 13.752], [1.9, 1.892, 14.051], [1.234, 2.673, 20.585], [5.102, 1.064, 20.042], [2.865, 7.96, 22.179], [9.445, 7.544, 18.341], [5.26, 6.207, 24.188], [0.772, 1.51, 18.46], [8.07, 6.211, 24.142], [6.393, 1.261, 18.545], [7.631, 2.812, 18.877], [0.335, 4.46, 22.377], [3.836, 7.772, 18.594], [0.336, 7.96, 22.376], [0.014, 9.71, 24.189], [9.366, 7.959, 23.769], [7.898, 6.22, 16.785], [3.714, 4.379, 18.421], [7.837, 6.269, 18.81], [6.433, 2.749, 20.598], [0.195, 10.218, 17.413], [4.114, 4.457, 23.767], [8.116, 0.96, 22.184], [9.183, 2.671, 20.206], [8.072, 2.712, 24.143], [8.117, 7.958, 22.184], [10.344, 3.265, 17.132], [3.974, 2.793, 20.36], [6.703, 2.71, 22.668], [6.61, 7.843, 18.668], [5.678, 9.7, 20.569], [1.287, 6.345, 20.304], [2.865, 0.96, 22.18], [5.587, 0.96, 22.376], [9.368, 0.958, 23.767], [0.337, 0.96, 22.372], [1.451, 6.211, 22.663], [5.241, 7.787, 20.064], [5.262, 2.709, 24.193], [6.703, 9.709, 22.666], [10.36, 1.035, 20.243], [5.589, 7.959, 22.375], [9.365, 4.459, 23.77], [8.071, 9.712, 24.141], [0.043, 7.942, 19.939], [2.863, 4.46, 22.182], [0.013, 6.21, 24.191], [7.276, 4.279, 15.462], [-0.017, 7.351, 11.602], [3.568, 0.868, 18.789], [8.913, 7.039, 14.257], [2.005, 10.448, 16.066], [7.229, 9.822, 16.999], [4.032, 1.807, 12.724], [6.505, 6.145, 20.552], [10.37, 4.666, 15.823], [6.396, 7.968, 14.212], [9.84, 6.81, 16.329], [2.652, 5.032, 15.176], [4.021, 6.088, 20.349], [4.284, 9.104, 13.2], [0.31, 3.23, 12.303], [3.027, 8.622, 16.888], [10.159, 9.543, 13.749]]}, "run_times": ["melt and quench of 2 cells with the learned potential PET-MAD, 64 runs (161 atoms): 2,278 to 5,481 s each on 4 vCPUs (AMD EPYC, Intel Xeon).", "r²SCAN relaxation in VASP, 127 runs (161 atoms): 1,347 to 9,140 s each on 16 vCPUs (AMD EPYC, Intel Xeon).", "HSE06 single point in VASP, 4 runs (161 atoms): 1,898 to 2,344 s each on 16 vCPUs (AMD EPYC)."]}